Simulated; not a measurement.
{"material": "amorphous SiO₂/largely crystalline HfO₂ with an oxide layer of 75% Zr and 25% Ga", "family": "dipole layers between amorphous silica and largely crystalline hafnia", "design": {"dopant": "Ga", "codopant": "Zr", "share": 75}, "added_cations_1e14_per_cm2": {"Ga": 1.81, "Zr": 5.44}, "method": "Learned potentials made this structure. NEP89 quenched the two films, and PET-MAD relaxed them, and then, with every mass set to 25 u, melted the middle of the stack at 5000 K, held it at 3200 K for 4.5 ps, cooled it to 1400 K in 9 ps and then to 100 K, and relaxed it. r²SCAN at 500 eV (PAW, Γ point, dipole correction) then relaxed it for up to 12 steps, towards 0.12 eV/Å. Atoms tagged 0 stayed where the potentials put them, and those tagged 2 moved as one body. The undoped stacks' and crystalline oxides' values were calculated beforehand in the DFT code, with the same PAW files. A threshold shift is the vacuum step of a blank, which is the same stack with a layer of HfO₂, less this stack's.", "check_against_measurements": "This method missed its check: for six elements, differences between mean shifts were 0.32 V off, where 0.25 was allowed and predicting no change gives 0.44. That supports a large change's direction, and not its size. The other quantities are unchecked. No measured shift was compared for Ga. No measured shift was compared for Zr.", "limits": "There is no silicon channel, gate metal or fixed charge, and the layer was put at the interface by hand. The potentials have no explicit long-range electrostatics. PET-MAD's energies favour large dipoles more than r²SCAN's do, so it probably exaggerates differences between layers. The slab's free faces can set its gap. The melt's height is fixed by an assumed volume for each oxide, which the added thickness mostly repeats.", "note": "This is one small glass. Its step scatters from glass to glass by 0.6 to 1.2 V, depending on the layer, so only the mean of many is a prediction. A state's shares are as the DFT code divides it among the atoms, and another division would give other shares.", "zero_of_the_shifts": "The blank only adds HfO₂ to HfO₂, which should shift nothing, yet its vacuum step lies 0.26 ± 0.05 V from that of the stack with no layer, for an unknown cause. So the zero of these shifts is unsure by about that much, and those from the blank were mostly more negative than the measured ones. This layer's mean shift is negative from the blank and positive from the stack with no layer, so the calculation doesn't show which way it moves a threshold.", "threshold_shift_of_all_cells_V": {"mean": -0.152, "standard_error": 0.068, "cells": 128, "mean_from_the_stack_with_no_layer": 0.113}, "r2SCAN": {"vacuum_step_hafnia_less_silica_eV": 0.038, "slab_gap_eV": 3.833, "highest_filled_state_shares": {"Si": 0.0, "O": 0.95, "Hf": 0.05, "Zr": 0.0, "Ga": 0.0}, "lowest_empty_state_shares": {"Si": 0.01, "O": 0.34, "Hf": 0.16, "Zr": 0.48, "Ga": 0.01}, "threshold_shift_V": -0.435, "largest_force_left_eV_per_angstrom": 0.073, "dopants": {"Ga": {"effective_coordination_number": 4.18, "oxygen_bond_angstrom": 1.889, "share_of_its_oxygens_on_Si": 0.0, "share_of_its_oxygens_on_Hf": 1.0}, "Zr": {"effective_coordination_number": 5.42, "oxygen_bond_angstrom": 2.092, "share_of_its_oxygens_on_Si": 0.36, "share_of_its_oxygens_on_Hf": 0.72}}, "Si_O_Si_bridges": 41, "oxygens_on_one_Si": 14, "O_O_bonds": 0}, "structure_from_the_learned_potentials": {"cell_angstrom": [10.5, 10.5, 30.0], "elements": "Si O O Si Si Si Si O O Si Si O Si O O O O O O Si O O Si O O O O Si O Si O Si O O O O O O Si O O O Si O Si O Si Si O Si O Si Si O O Si O O O O O O O Si O Si O O O O O O O O O O Hf O O O O O O Hf Hf O Hf Hf Hf Hf O Hf O O Hf Hf Hf O O O O O O Hf Hf O O O O O O O Hf O O Hf O O O O O Hf O Hf O O O O O O O Hf O Hf O Hf Hf O O O Hf O Hf Hf O O Zr O O O Zr O Ga Zr Zr O Zr O O O O O O Zr Ga O O", "tags": "11100111110010101000110110011010100010101011100001110010100110110111010111121121121111111211121121112122112111212211122121112212122112112111221111111111111111111111111", "positions_angstrom": [[1.145, 9.957, 12.958], [4.461, 4.639, 10.372], [2.34, 0.446, 12.41], [3.596, 3.694, 6.54], [5.059, 10.08, 8.36], [7.583, 3.982, 12.382], [3.65, 5.9, 10.929], [8.077, 0.592, 11.27], [10.47, 1.9, 16.099], [1.633, 7.046, 13.849], [6.963, 6.134, 8.127], [6.933, 4.547, 8.418], [9.313, 10.154, 10.833], [4.485, 0.013, 5.149], [3.697, 5.792, 12.513], [4.47, 0.942, 7.663], [10.358, 10.11, 12.026], [0.477, 1.61, 7.806], [4.698, 9.013, 7.212], [1.615, 8.083, 6.998], [4.328, 7.271, 10.427], [10.27, 5.868, 9.261], [4.222, 6.594, 6.492], [7.57, 2.547, 13.23], [7.747, 3.716, 10.796], [10.227, 4.294, 7.149], [6.672, 10.283, 8.526], [4.712, 8.729, 10.996], [5.978, 7.534, 13.892], [5.058, 1.201, 6.146], [4.221, 4.279, 15.258], [3.952, 9.093, 5.748], [10.12, 0.238, 9.614], [4.401, 7.62, 5.212], [2.312, 8.982, 5.789], [0.42, 6.954, 6.926], [5.732, 2.51, 16.615], [8.428, 6.353, 7.424], [4.303, 3.232, 9.603], [5.656, 6.439, 7.235], [0.814, 7.192, 15.282], [4.059, 3.789, 8.087], [3.578, 1.493, 11.972], [3.361, 2.214, 10.506], [7.167, 3.239, 9.333], [4.502, 2.638, 5.696], [7.608, 0.792, 7.627], [0.862, 3.185, 7.624], [8.03, 2.126, 8.498], [7.527, 7.828, 10.736], [1.458, 8.34, 12.907], [0.905, 4.978, 9.994], [9.959, 5.845, 7.665], [2.048, 3.235, 6.523], [8.825, 8.682, 10.365], [10.395, 0.1, 8.06], [7.007, 6.925, 9.532], [1.39, 3.783, 9.05], [3.802, 5.15, 5.891], [4.343, 9.752, 9.772], [3.686, 2.556, 13.178], [8.996, 0.065, 7.198], [0.285, 4.191, 11.24], [7.568, 7.687, 13.546], [0.916, 9.347, 7.799], [0.078, 4.447, 12.787], [5.756, 2.518, 9.629], [4.139, 8.952, 12.474], [6.688, 1.162, 6.311], [2.119, 5.93, 10.41], [2.917, 7.122, 7.407], [6.323, 4.786, 12.946], [3.935, 2.531, 20.762], [9.428, 2.312, 19.886], [5.981, 6.005, 15.991], [6.748, 0.328, 24.851], [10.336, 2.568, 18.015], [9.248, 9.947, 19.947], [8.678, 6.105, 23.211], [6.228, 6.094, 21.9], [0.888, 6.979, 17.732], [9.942, 4.064, 22.469], [5.411, 0.439, 14.766], [10.021, 8.042, 19.07], [4.264, 2.266, 15.049], [6.232, 1.79, 19.969], [6.865, 0.798, 16.688], [9.863, 6.085, 16.438], [0.224, 2.454, 21.479], [5.276, 5.905, 23.72], [1.092, 8.798, 20.058], [5.59, 2.348, 21.958], [6.44, 8.434, 20.984], [3.589, 9.496, 23.679], [5.626, 10.013, 20.026], [10.365, 6.025, 21.903], [7.615, 7.683, 22.504], [8.398, 1.769, 17.651], [9.164, 7.641, 21.001], [6.945, 10.325, 18.508], [6.66, 4.906, 24.694], [1.324, 3.698, 20.124], [0.38, 7.606, 22.975], [5.508, 9.947, 23.66], [4.908, 4.686, 17.216], [5.15, 8.277, 18.881], [7.422, 2.771, 22.761], [2.211, 9.347, 17.591], [3.638, 3.474, 18.14], [3.495, 5.401, 20.062], [2.0, 2.568, 22.595], [3.767, 10.239, 20.918], [2.752, 0.64, 22.423], [6.074, 7.975, 23.831], [0.39, 4.458, 17.539], [5.087, 6.792, 20.341], [0.938, 5.736, 13.224], [6.394, 0.36, 22.043], [4.634, 4.192, 22.697], [8.161, 0.876, 15.062], [3.522, 6.636, 24.222], [2.914, 4.148, 21.628], [8.654, 7.353, 14.743], [2.32, 10.312, 19.383], [8.557, 9.362, 23.122], [9.901, 0.896, 22.566], [2.718, 1.648, 15.881], [8.913, 2.492, 24.8], [3.156, 7.005, 14.534], [1.849, 5.731, 22.188], [4.469, 1.382, 23.247], [1.794, 5.29, 18.85], [7.884, 7.002, 12.107], [8.19, 1.02, 23.681], [5.919, 5.822, 18.58], [10.214, 9.45, 21.838], [8.315, 4.147, 23.896], [7.21, 9.229, 16.246], [1.371, 0.865, 20.803], [4.208, 0.446, 18.565], [2.472, 7.763, 22.978], [1.467, 9.695, 22.727], [4.487, 9.104, 14.446], [4.95, 5.703, 14.031], [1.236, 1.176, 18.215], [6.334, 8.846, 11.158], [9.052, 9.421, 15.317], [3.719, 7.604, 21.487], [8.954, 4.628, 13.019], [2.683, 9.493, 15.099], [2.582, 7.69, 16.549], [0.252, 6.161, 19.891], [8.24, 0.925, 19.398], [6.324, 7.556, 17.276], [9.24, 2.765, 14.776], [3.271, 5.963, 17.39], [6.89, 0.618, 12.811], [0.356, 3.136, 13.674], [8.627, 7.054, 17.655], [5.11, 0.855, 11.999], [8.97, 4.411, 15.797], [10.086, 9.448, 16.96], [4.65, 8.254, 16.288], [1.384, 0.256, 16.257], [4.502, 2.174, 19.029], [0.369, 10.281, 14.405], [7.777, 9.317, 13.438]]}, "structure_after_r2SCAN": {"cell_angstrom": [10.5, 10.5, 30.0], "elements": "Si O O Si Si Si Si O O Si Si O Si O O O O O O Si O O Si O O O O Si O Si O Si O O O O O O Si O O O Si O Si O Si Si O Si O Si Si O O Si O O O O O O O Si O Si O O O O O O O O O O Hf O O O O O O Hf Hf O Hf Hf Hf Hf O Hf O O Hf Hf Hf O O O O O O Hf Hf O O O O O O O Hf O O Hf O O O O O Hf O Hf O O O O O O O Hf O Hf O Hf Hf O O O Hf O Hf Hf O O Zr O O O Zr O Ga Zr Zr O Zr O O O O O O Zr Ga O O", "tags": "11100111110010101000110110011010100010101011100001110010100110110111010111121121121111111211121121112122112111212211122121112212122112112111221111111111111111111111111", "positions_angstrom": [[1.111, 10.006, 13.03], [4.444, 4.65, 10.397], [2.323, 0.483, 12.475], [3.596, 3.694, 6.54], [5.059, 10.08, 8.36], [7.554, 4.035, 12.401], [3.637, 5.912, 10.974], [8.077, 0.617, 11.328], [10.394, 2.006, 16.19], [1.594, 7.071, 13.937], [6.963, 6.134, 8.127], [6.933, 4.547, 8.418], [9.301, 10.172, 10.862], [4.485, 0.013, 5.149], [3.679, 5.819, 12.562], [4.47, 0.942, 7.663], [10.375, 10.117, 12.027], [0.477, 1.61, 7.806], [4.698, 9.013, 7.212], [1.615, 8.083, 6.998], [4.312, 7.283, 10.466], [10.269, 5.854, 9.262], [4.222, 6.594, 6.492], [7.554, 2.606, 13.253], [7.702, 3.74, 10.811], [10.227, 4.294, 7.149], [6.672, 10.283, 8.526], [4.685, 8.754, 11.016], [5.927, 7.593, 13.959], [5.058, 1.201, 6.146], [4.178, 4.342, 15.326], [3.952, 9.093, 5.748], [10.086, 0.232, 9.61], [4.401, 7.62, 5.212], [2.312, 8.982, 5.789], [0.42, 6.954, 6.926], [5.652, 2.529, 16.666], [8.428, 6.353, 7.424], [4.286, 3.246, 9.62], [5.656, 6.439, 7.235], [0.775, 7.19, 15.376], [4.059, 3.789, 8.087], [3.557, 1.532, 12.016], [3.34, 2.243, 10.537], [7.155, 3.24, 9.339], [4.502, 2.638, 5.696], [7.608, 0.792, 7.627], [0.862, 3.185, 7.624], [8.03, 2.126, 8.498], [7.498, 7.843, 10.757], [1.415, 8.384, 13.02], [0.907, 4.974, 10.008], [9.959, 5.845, 7.665], [2.048, 3.235, 6.523], [8.805, 8.695, 10.41], [10.395, 0.1, 8.06], [7.016, 6.924, 9.539], [1.39, 3.783, 9.05], [3.802, 5.15, 5.891], [4.328, 9.754, 9.764], [3.667, 2.59, 13.226], [8.996, 0.065, 7.198], [0.306, 4.207, 11.276], [7.511, 7.758, 13.595], [0.916, 9.347, 7.799], [0.053, 4.49, 12.816], [5.738, 2.526, 9.626], [4.124, 8.99, 12.497], [6.688, 1.162, 6.311], [2.115, 5.932, 10.425], [2.917, 7.122, 7.407], [6.299, 4.83, 13.005], [3.83, 2.673, 20.879], [9.321, 2.436, 19.974], [5.88, 6.116, 16.087], [6.614, 0.466, 24.973], [10.224, 2.664, 18.106], [9.087, 10.091, 20.061], [8.544, 6.242, 23.333], [6.09, 6.222, 22.015], [0.777, 7.116, 17.853], [9.808, 4.202, 22.591], [5.334, 0.485, 14.779], [9.882, 8.145, 19.204], [4.208, 2.329, 15.118], [6.157, 1.926, 20.092], [6.795, 0.866, 16.757], [9.787, 6.174, 16.55], [0.09, 2.59, 21.602], [5.142, 6.042, 23.842], [0.938, 8.948, 20.159], [5.456, 2.498, 22.097], [6.296, 8.559, 21.109], [3.455, 9.633, 23.801], [5.491, 10.133, 20.147], [10.227, 6.163, 22.042], [7.481, 7.82, 22.626], [8.308, 1.847, 17.73], [9.025, 7.782, 21.128], [6.791, 10.447, 18.599], [6.527, 5.043, 24.816], [1.204, 3.842, 20.256], [0.247, 7.743, 23.096], [5.374, 10.084, 23.782], [4.761, 4.83, 17.306], [5.019, 8.401, 18.994], [7.288, 2.908, 22.883], [2.135, 9.461, 17.692], [3.582, 3.564, 18.244], [3.362, 5.531, 20.17], [1.866, 2.705, 22.717], [3.636, 10.367, 21.038], [2.619, 0.777, 22.545], [5.94, 8.113, 23.953], [0.271, 4.574, 17.666], [4.954, 6.92, 20.464], [0.922, 5.769, 13.274], [6.26, 0.498, 22.165], [4.5, 4.329, 22.819], [8.096, 0.952, 15.121], [3.388, 6.774, 24.344], [2.78, 4.285, 21.752], [8.603, 7.44, 14.79], [2.193, 10.45, 19.489], [8.423, 9.499, 23.244], [9.767, 1.034, 22.688], [2.652, 1.727, 15.947], [8.779, 2.629, 24.922], [3.119, 7.052, 14.613], [1.715, 5.868, 22.31], [4.335, 1.52, 23.369], [1.651, 5.432, 18.987], [7.818, 7.056, 12.159], [8.056, 1.158, 23.803], [5.775, 5.956, 18.676], [10.078, 9.598, 21.957], [8.181, 4.285, 24.018], [7.149, 9.306, 16.326], [1.249, 1.008, 20.912], [4.081, 0.577, 18.7], [2.338, 7.901, 23.1], [1.333, 9.832, 22.849], [4.396, 9.161, 14.498], [4.919, 5.752, 14.099], [1.123, 1.279, 18.299], [6.307, 8.871, 11.142], [8.97, 9.499, 15.371], [3.582, 7.738, 21.597], [8.93, 4.708, 12.988], [2.595, 9.546, 15.182], [2.485, 7.803, 16.649], [0.108, 6.297, 20.019], [8.076, 1.077, 19.506], [6.209, 7.673, 17.39], [9.187, 2.839, 14.842], [3.13, 6.055, 17.474], [6.855, 0.684, 12.853], [0.29, 3.183, 13.722], [8.531, 7.158, 17.747], [5.088, 0.899, 12.008], [8.925, 4.509, 15.829], [10.022, 9.572, 16.989], [4.565, 8.359, 16.367], [1.304, 0.358, 16.334], [4.44, 2.292, 19.16], [0.31, 10.387, 14.446], [7.71, 9.386, 13.482]]}, "run_times": ["melt and quench of 2 cells with the learned potential PET-MAD, 64 runs (167 atoms): 3,161 to 8,061 s each on 4 vCPUs (AMD EPYC).", "r²SCAN relaxation, 128 runs (167 atoms): 102 to 1,540 s each on 16 vCPUs (AMD EPYC, Intel Xeon).", "HSE06 single point, 4 runs (167 atoms): 429 to 644 s each on 16 vCPUs (AMD EPYC)."]}